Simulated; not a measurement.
{"formula": "AcNp2O8", "space_group": "C2/m", "property": "a calculation that gave no result", "of": {"calculation": "the phonons' Boltzmann equation", "settings": {"functional": "r2SCAN", "temperature": 300, "grain": 100}}, "method": {"name": "the phonons' Boltzmann equation, for the crystal as relaxed in r²SCAN", "program": "dft"}, "notes": ["The remaining notes are on the crystal's structure and ground state.", "A partly filled 5f shell has several states in r²SCAN, and a calculation can end in one that is up to 0.1 eV per atom above the lowest, with another gap and another ranking of the magnetic orders.", "The ground state's moments on neptunium are the spins alone, without the orbital moments that spin–orbit coupling brings. The real moments on neptunium, and their order, may be quite different, or they may vanish.", "r²SCAN can give a metal moments that are too large, or that the real one lacks, and can choose the wrong order."], "caution": "The crystal's structure or ground state is in some doubt; see the notes after the results.", "structure": {"cell": {"a": 10.257, "b": 7.699, "c": 4.53, "beta": 98.68}, "sites": [["Ac", "2a", 0, 0, 0], ["Np", "4i", 0.3664, 0, 0.7164], ["O", "4i", 0.175, 0, 0.6939], ["O", "4i", 0.428, 0, 0.2283], ["O", "8j", 0.1282, 0.2598, 0.2614]], "relaxed_in": "r²SCAN", "starting_structure": "a calculated one from the Alexandria database"}, "ground_state": {"method": "r²SCAN", "program": "dft", "energy_above_hull_meV_per_atom": 69, "magnetic_order": "ferromagnetic", "kind_of_order_is_decided_in_this_method": false}, "notes_on_the_results": {"notes": ["The conductivity isn't settled, since in 2 of the first 2 pairs of displaced supercells the electrons settled with other magnetic moments than the crystal's at rest. The supercells have other k-points and another smearing than the ground state, which can change a metal's moments too.", "The remaining notes are on the crystal's structure and ground state.", "The magnetic order is undecided, since the lowest states are too close to rank with confidence.", "The ground state's Fermi level lies about 0.2 eV above a gap of about 0.7 eV, with 1 electron between them for every 11 atoms, and less than 0.1 eV below a gap of about 0.8 eV, with 1 hole between them for every 11 atoms. r²SCAN puts the filled 5f levels of neptunium too high and the empty ones too low, which can close a gap, and then makes its magnetic order unreliable. Such salts are usually insulators, so the real crystal may well have a gap."]}, "run_times": {"this_calculation": ["Drawing of randomly displaced supercells: 2 s on 4 vCPUs (AMD EPYC).", "r²SCAN single point, 4 runs (spin-polarised): from 2.5 min (33 atoms, 36 k-points) to 15 min (55 atoms, 32 k-points) on 16 vCPUs (Intel Xeon), summing to 34 min.", "Together these used 9.1 vCPU-hours."]}}